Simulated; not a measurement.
{"formula": "Pr6N3S4Cl", "space_group": "Pnma", "property": "Bader charges", "method": {"name": "r²SCAN, with Bader's analysis of the density", "program": "our DFT code", "known_error": "In our tests on ten compounds of lanthanides with 4f in the core, our DFT code's charge on the lanthanide was 0.03 to 0.08 e higher than VASP's, and no other element's differed by more."}, "notes": ["Sites are numbered by element in the order of the structure's list, and are given only where an element's atoms differ by 0.05 e or more.", "A Bader charge is not an oxidation state: in a salt it's usually smaller, and in an alloy it also counts how the atoms share the space.", "Our own script averages the atoms' charges, and gives any maximum of the density on a bond between two like atoms of a non-metal or metalloid to those atoms.", "The remaining notes are on the crystal's structure and ground state.", "Pr is calculated as trivalent, with its 4f electrons held in the core, so their moment and levels are left out. Its PAW file is pslibrary's, regenerated with an added f projector that was set by agreement with VASP.", "The gap in r²SCAN is typically 20 to 30% too narrow, by our tests."], "values": {"mean_charges_e": {"Pr": 1.92, "N": -1.75, "S": -1.36, "Cl": -0.84}, "charges_of_unlike_sites_e": {"Pr1": 1.97, "Pr2": 1.85, "Pr3": 1.95, "Pr4": 1.99, "Pr5": 1.89, "Pr6": 1.87, "N1": -1.8, "N2": -1.71, "N3": -1.73, "S1": -1.31, "S2": -1.39, "S3": -1.4, "S4": -1.35}, "mean_basin_volumes_Å3": {"Pr": 20.2, "N": 18.8, "S": 29.9, "Cl": 26.6}}, "structure": {"cell": {"a": 11.831, "b": 4.067, "c": 26.943}, "sites": [["Pr", "4c", 0.0568, 0.25, 0.0741], ["Pr", "4c", 0.0549, 0.25, 0.8087], ["Pr", "4c", 0.0891, 0.25, 0.5404], ["Pr", "4c", 0.1171, 0.25, 0.2948], ["Pr", "4c", 0.2639, 0.25, 0.6691], ["Pr", "4c", 0.2653, 0.25, 0.9345], ["N", "4c", 0.3871, 0.25, 0.7399], ["N", "4c", 0.402, 0.25, 0.9903], ["N", "4c", 0.4389, 0.25, 0.6242], ["S", "4c", 0.2855, 0.25, 0.1034], ["S", "4c", 0.3182, 0.25, 0.359], ["S", "4c", 0.3542, 0.25, 0.4931], ["S", "4c", 0.4565, 0.25, 0.8651], ["Cl", "4c", 0.3678, 0.25, 0.2325]], "relaxed_in": "r²SCAN", "starting_structure": "a measured one from the Crystallography Open Database"}, "ground_state": {"method": "r²SCAN", "program": "our DFT code", "energy_above_hull_meV_per_atom": 54, "magnetic_order_without_4f_moments": "none"}, "run_times": {"this_property": ["Our DFT code, r²SCAN single point with Bader charges (56 atoms, 36 k-points): 84 s on 16 vCPUs (Intel Xeon)."]}}